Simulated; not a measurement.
{"material": "amorphous Ge₃₂As₂₉Se₃₉", "nominal_atomic_percent": {"As": 29.0, "Ge": 32.0, "Se": 39.0}, "how_its_cells_were_made": "A learned potential (a NEP) cooled 6 melts of about 100 atoms (starting temperature 1200 K) at 0.7 K/ps, under 0.3 GPa, and another, PET-MAD, annealed them. VASP, in r²SCAN+rVV10 without spin, then relaxed each glass's atoms and volume at 0 K. The melts were cooled under a load, which was chosen to bring six trial glasses near their measured densities. So fast a quench leaves more disorder than a real glass has, and the composition may really crystallise or unmix.", "cell": "Number 5 of 6. One cell's values scatter about the glass's.", "atoms_in_the_cell": {"As": 28, "Ge": 31, "Se": 38}, "structure": {"method": "A learned potential's quench, last relaxed in r²SCAN+rVV10 by our DFT code.", "cubic_cell_side_angstrom": 13.694, "positions_angstrom": {"As": [[4.06, 7.4, 7.26], [11.09, 8.33, 0.54], [0.93, 9.36, 13.62], [6.13, 1.97, 7.77], [12.89, 1.57, 12.59], [1.39, 11.81, 10.79], [11.28, 2.81, 7.43], [1.71, 6.65, 6.71], [6.4, 10.67, 6.8], [6.71, 7.67, 9.47], [3.45, 13.34, 7.4], [13.04, 8.29, 10.93], [9.84, 13.5, 0.93], [5.27, 5.46, 6.32], [4.28, 7.03, 9.67], [2.9, 9.03, 10.28], [4.2, 11.04, 7.96], [7.25, 6.81, 5.63], [10.23, 6.3, 1.76], [2.24, 5.19, 4.77], [12.84, 10.74, 10.42], [13.69, 9.12, 8.74], [6.66, 4.38, 8.18], [10.85, 5.26, 7.34], [1.56, 7.71, 11.88], [11.27, 0.45, 11.11], [13.47, 5.04, 4.42], [7.59, 7.32, 11.78]], "Ge": [[0.04, 3.04, 7.55], [10.55, 11.98, 4.63], [5.77, 3.74, 2.69], [1.3, 13.18, 8.67], [8.5, 4.89, 6.59], [10.42, 5.47, 9.81], [2.38, 12.59, 5.25], [13.48, 9.04, 5.83], [7.1, 10.07, 9.09], [4.91, 7.44, 2.77], [6.77, 1.96, 5.43], [3.22, 2.9, 9.68], [11.15, 2.58, 9.9], [5.04, 2.51, 13.62], [8.78, 11.26, 12.07], [0.96, 13.52, 12.65], [13.45, 4.04, 2.17], [9.27, 1.05, 12.57], [13.37, 7.69, 1.33], [3.14, 9.76, 0.89], [0.14, 0.4, 2.48], [13.16, 7.38, 3.85], [8.43, 3.5, 12.81], [3.02, 1.34, 12.54], [0.09, 0.06, 5.12], [7.85, 12.64, 6.78], [6.78, 5.89, 3.38], [11.92, 1.04, 1.1], [3.72, 10.62, 3.15], [4.87, 9.78, 11.78], [10.72, 9.46, 2.67]], "Se": [[8.1, 0.7, 8.4], [4.49, 7.81, 0.44], [7.94, 6.83, 1.5], [9.29, 10.75, 9.8], [1.16, 2.21, 5.63], [13.06, 12.82, 7.33], [7.35, 13.49, 4.61], [0.85, 1.76, 9.44], [3.83, 12.98, 3.35], [1.45, 2.38, 1.93], [4.71, 2.54, 4.43], [10.82, 11.71, 13.3], [6.2, 3.34, 11.74], [5.77, 9.49, 3.59], [0.87, 5.14, 8.41], [4.04, 0.67, 10.49], [0.22, 5.56, 0.4], [2.45, 3.6, 11.94], [4.16, 4.4, 1.12], [9.92, 7.37, 11.16], [12.25, 4.44, 10.95], [11.68, 8.55, 7.47], [6.98, 2.1, 1.46], [8.68, 3.26, 4.85], [9.86, 11.33, 6.79], [7.73, 9.37, 13.09], [8.91, 3.61, 10.16], [2.42, 10.19, 5.1], [7.42, 13.19, 12.16], [12.46, 10.68, 3.85], [2.59, 7.14, 3.4], [8.98, 10.99, 3.09], [10.66, 7.36, 4.0], [0.84, 12.33, 1.03], [11.2, 0.5, 4.65], [11.24, 3.15, 1.95], [5.48, 11.58, 10.03], [4.02, 11.53, 13.29]]}}, "density": {"method": "The volume that VASP's r²SCAN+rVV10 gave after the learned potential's quench.", "known_error": "It was about 4% under the measured density in 32 chalcogenide glasses and films.", "g_per_cm3": 4.75}, "thermal_conductivity": {"method": "Calculated by the harmonic theory of Allen and Feldman, in r²SCAN+rVV10 without spin, by our plane-wave PAW DFT code. That relaxed the cell's atoms again at its volume, to 0.003 eV/Å, and found its force constants by perturbation theory, at 300 eV and Γ. They were interpolated to 4×4×4 wavevectors, with the long-ranged forces of the Born charges. A mode's diffusivity sums its couplings to the others by the heat flux, and we gave that sum's delta function a Gaussian's standard deviation of 0.46 meV, which is four spacings of the lower half of the modes. The modes have Bose–Einstein statistics, and the structure is frozen at every temperature. Anharmonicity, the long free paths of sound waves, any electrons' heat and a film's interfaces are left out.", "known_error": "It usually reads low, and it failed its check on changes. For about 35 chalcogenide glasses and films at room temperature, it gave a median of about 0.75 of the measured value, and 0.6 to 1.15 for eight in ten. Most bulk selenides read about 0.7, as did Ge₂Sb₂Te₅, the best-measured film, while one laboratory's films and two Te-rich glasses mostly read high. It followed the changes among bulk Ge–Ga–Se glasses, but among like tellurides it did worse than assuming none. Other temperatures are unchecked, and many such glasses soften or crystallise below 600 K.", "at_300_k_w_per_m_k": 0.192, "along_x_y_and_z_at_300_k_w_per_m_k": [0.192, 0.183, 0.203], "by_temperature_w_per_m_k": {"100 K": 0.171, "150 K": 0.183, "200 K": 0.188, "250 K": 0.191, "300 K": 0.192, "400 K": 0.194, "500 K": 0.195, "600 K": 0.195}}, "dielectric_response": {"method": "Perturbation theory in r²SCAN+rVV10 by our DFT code, on one shifted k-point, with the ions' part from the harmonic modes at Γ. One soft mode can dominate that part in a cell.", "known_error": "These weren't checked against measurements, and defect levels in a quenched cell's gap can inflate them. In 99 chalcogenide cells the electronic constant was a median 6% above that of a method in VASP, and the static one 9%. In this cell, the program warned that the k-points may be too few for this response.", "electronic_dielectric_constant": 10.5, "static_dielectric_constant": 14.7, "mean_born_charges_e": {"As": 0.03, "Ge": 2.03, "Se": -1.68}}, "run_times": ["r²SCAN+rVV10 relaxation, perturbation theory with a field and Allen–Feldman sums in our DFT code (97 atoms): 832 s on 16 vCPUs (AMD EPYC)."]}